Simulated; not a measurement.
{"step": "MoH2Cp2* → MoH2(Cp)* + (Cp)*", "covered_by": "NH*, 20 in the cell, or 11.4 a nm²", "abbreviations": {"Cp": "cyclopentadienyl, C5H5"}, "face": "Mo(110)", "about": "Part of a network of reactions for the thermal atomic layer deposition of Mo on itself. The slab was cut from the crystal at rev-vdW-DF2's lattice (a = 3.149 Å), and is 6.7 Å thick, with its lowest 50% of atoms held. In rev-vdW-DF2's tests of this slab with Cl, CO and an adatom, a finer k-mesh than the energies' moved an energy of adsorption by up to 0.03 eV (1.5%), a wider cell (where the site was the same) by 0.02 eV (0.8%), and more held layers by 0.02 eV (0.9%), where the percentages are of those energies' mean size. ", "method": "Plane-wave PAW DFT in our DFT code. rev-vdW-DF2 made the structures and vibrations, from starts that learned potentials proposed, and r²SCAN+rVV10, optB88-vdW and RPBE are single points on those structures. optB88-vdW is close kin to rev-vdW-DF2, so their agreement shows little. RPBE has no dispersion, so it binds large fragments too weakly, to the slab and to each other. A star marks what is adsorbed. Energies are electronic, with no zero-point energy unless they say so. PET-MAD ran with D3 dispersion. The slab is Mo100, with its lowest 50 atoms held, in a cell of 1.75 nm² by 25 Å, with a dipole correction. Its k-mesh is 2×2 shifted for structures and 3×3 for energies, which are extrapolated from a Gaussian smearing of 0.2 eV. Each energy had a search for lower electronic states. rev-vdW-DF2's also tested for a magnet, and the other methods have spin only where it found one. In a bond or a structure the slab's atoms are marked (s) and the layer's (l), and z is from the slab's highest atom under the layer alone. Atoms count as bonded within 1.22 times the sum of their covalent radii plus 0.1 Å, and hollows of different stacking aren't told apart. Wavenumbers are with the slab held still, so by the reduced mass the stretch of a bond to one of its atoms is too low, by up to about half where that atom is much the lighter. The layer is held still too, so the stretch of a heavy atom's bond to one of its light atoms can be several times too low. The layer's copies are spectators, and whatever the equation names is added to them. Every structure has that same count, which stay whole on the slab but are arranged anew, and its energy is taken against the layer alone, as its own search arranged it, which needn't be the lowest way. What is added can squeeze the spectators into the rest of a small cell, which can cost more than on a wide face at this coverage. Only a metal atom that is added, bare or in a complex, may bond to spectators, and not if one of its ligands is their like. Any other bond to one counts as another species, and so as another step. Whether such a layer would form, or last at a process's temperature, isn't tested here. Each reactant and product is at its lowest found, in a cell of its own with the whole layer. But MoH2Cp2* was sought by landing the free molecule, so a lower form may lie behind a barrier. A path may pass through such a form, and the values still count from the given one.", "the_layer_alone_in_rev-vdW-DF2": {"copies_by_their_bonds": {"N to 3 Mo": 15, "N to 4 Mo": 5}}, "search": "The learned potential PET-MAD began 64 scans, tried tops in 96 further arrangements of the spectators, and refined the lowest. A further search put DFT's top on the clean face among the spectators. DFT tried only the lowest few paths, and a lower one may exist. Moves between sites, of the spectators too, are taken to be faster than the step.", "known_errors": ["Against 15 barriers of small molecules on Ru, Rh, Ir and NiAl, derived from measurements (three are those of functionals that match molecular beams, one of them RPBE), the mean absolute error was 0.41 eV (46% of the mean size) in rev-vdW-DF2, 0.50 (55%) in r²SCAN+rVV10, 0.35 (39%) in optB88-vdW and 0.16 (18%) in RPBE. On average rev-vdW-DF2 put the 7 from the gas 0.56 eV (77%) too low, the 5 splittings on the surface 0.29 eV (31%) too low and the 3 recombinations 0.28 eV (22%) too high. In rev-vdW-DF2, 29 differences between them of over 0.2 eV (0.87 on average) were 58% off, and 86% had the right sign. So rev-vdW-DF2 missed our pass mark (0.2 eV and 25%, with differences under 50% off and 85% right in sign). RPBE met it. Trends between faces are barely tested. No measured case had a halogen, a precursor or a large ligand, or was on Mo or a silicide.", "In all 26 whole reactions that were checked against tabulated enthalpies (of metal halides, carbonyls and RuO₄), all four methods put the way from the gaseous precursor to the film too far uphill, by a mean 1.6 to 1.9 eV a molecule (47% to 57% of the mean size). Their spread doesn't show this error, and how it's shared among the steps is unknown.", "That check is of clean faces. Among spectators only two values were checked, water's binding among O on Ru and CO's barrier to burning among O on Rh (with 0.44 of a layer, against the measured 0.5), and the mean absolute error was 0.18 eV (20% of the mean size) in rev-vdW-DF2, 0.33 (37%) in r²SCAN+rVV10, 0.18 (21%) in optB88-vdW and 0.27 (30%) in RPBE. These are too few for a pass.", "A lower arrangement may exist. A fragment that is no step's reactant has seldom had such a start.", "Of 161 random states and tops on covered faces, a search twice as long from another seed found one lower by over 0.1 eV for 29 (18%), by 1.12 eV at most, and only a higher one for 25. It found one for 1 of the 2 that had none.", "In 14 random cases with no spin in the narrower cells, VASP's r²SCAN+rVV10 gave the saddles' heights over their two ends within 0.008 eV of this program's on average (1.0% of their mean size), and 0.04 eV at worst."], "outcome": "The top is a saddle that was converged on DFT's forces, with a negative curvature along its mode. DFT relaxations from its two sides gave the structures before and after it. Those could stop at 0.05 eV/Å, so either may be a shelf and no true minimum.", "top_above_the_reactants_eV": {"covered": {"rev-vdW-DF2": 1.83, "r²SCAN+rVV10": 1.86, "optB88-vdW": 1.92, "RPBE": 2.67, "range": "0.84 eV, 41% of their mean size (0.09 eV without RPBE)"}, "clean": {"rev-vdW-DF2": 0.31, "r²SCAN+rVV10": 0.3, "optB88-vdW": 0.27, "RPBE": 0.18}}, "top_above_the_free_molecule_eV": {"covered": {"rev-vdW-DF2": 1.05, "r²SCAN+rVV10": 0.92, "optB88-vdW": 0.96, "RPBE": 3.02, "range": "2.10 eV, 141% of their mean size (0.13 eV without RPBE)", "signs": "agree"}, "clean": {"rev-vdW-DF2": -4.31, "r²SCAN+rVV10": -4.72, "optB88-vdW": -4.15, "RPBE": -2.17}}, "rise_of_the_top_from_the_clean_face_eV": {"rev-vdW-DF2": 5.36, "r²SCAN+rVV10": 5.64, "optB88-vdW": 5.11, "RPBE": 5.18, "range": "0.53 eV, 10% of their mean size (0.53 eV without RPBE)", "signs": "agree"}, "rates": {"about": "By transition-state theory, at kT/h over the highest in free energy of the top and the two sides, with no tunnelling, diffusion or count of equivalent paths. Where two fragments meet, a constant is per site, and is to be multiplied by both coverages. The adsorbate's atoms vibrate harmonically on a rigid slab, with imaginary modes and those under 50 cm⁻¹ raised to that, which understates the entropy of what is loosely bound. They leave out the layer's own vibrations and the entropy of its arrangements. The products apart have no energy here, so no rise to them is counted.", "°C": [200, 300, 400], "forward": {"rev-vdW-DF2_zero_point_change_to_the_top_eV": -0.09, "rev-vdW-DF2_prefactor_over_the_top_at_300_°C_per_s": "2.2e+12", "log10_rate_constant_per_s": {"rev-vdW-DF2": [-6.3, -3.0, -0.7], "r²SCAN+rVV10": [-6.6, -3.3, -0.9], "optB88-vdW": [-7.2, -3.8, -1.3], "RPBE": [-15.2, -10.4, -6.9], "range": [8.9, 7.4, 6.2], "range_without_RPBE": [0.9, 0.8, 0.6]}}, "from_the_gas": {"about": "Of an ideal gas that is trapped at every collision, and then either leaves or takes this step, on 15 sites a nm². It assumes a free way to where the path begins, which may be a ready hole in the layer, so the real chance may be orders of magnitude lower.", "collisions_per_site_and_s_at_10_Pa": [5300.0, 4900.0, 4500.0], "log10_chance_per_collision_if_the_way_in_is_free": {"rev-vdW-DF2": [-15.7, -13.7, -12.3], "r²SCAN+rVV10": [-14.4, -12.6, -11.3], "optB88-vdW": [-14.8, -13.0, -11.6], "RPBE": [-36.7, -31.1, -27.0], "range": [22.3, 18.5, 15.7], "range_without_RPBE": [1.3, 1.1, 1.0]}}}, "in_rev-vdW-DF2": {"apart": {"MoH2Cp2*": "it lies clear of the slab"}, "along_the_path": {"before": {"eV_against_the_top_on_the_structures_mesh": -0.07, "parting_Mo1–C12_Å": 2.44, "bonded": "Mo to 4 Mo; H to 2 Mo (×2); Mo to a spectator's N"}, "top": {"eV_against_the_top_on_the_structures_mesh": 0.0, "parting_Mo1–C12_Å": 2.89, "bonded": "Mo to 4 Mo; H to 2 Mo (×2); Mo to a spectator's N"}, "after": {"eV_against_the_top_on_the_structures_mesh": -0.54, "parting_Mo1–C12_Å": 4.84, "bonded": "Mo to 4 Mo; H to 2 Mo (×2); Mo to a spectator's N"}}, "at_the_top": {"bonds_to_the_slab_Å": {"Mo1–Mo(s)": [2.74, 2.97, 3.22, 3.26], "H22–Mo(s)": [1.99, 2.07], "H23–Mo(s)": [1.95, 2.06]}, "own_bonds_Å": {"Mo1–C2": 2.34, "Mo1–C4": 2.37, "C2–C4": 1.43, "Mo1–C6": 2.36, "C4–C6": 1.42, "Mo1–C8": 2.36, "C6–C8": 1.43, "Mo1–C10": 2.35, "C2–C10": 1.43, "C8–C10": 1.42, "C12–C14": 1.44, "C14–C16": 1.39, "C16–C18": 1.44, "C12–C20": 1.44, "C18–C20": 1.39, "Mo1–H22": 1.96, "Mo1–H23": 1.75}, "bader_charge_e": -0.56, "bader_charges_e": {"Mo1": 1.12, "C2": -0.15, "C4": -0.12, "C6": -0.13, "C8": -0.12, "C10": -0.15, "C12": -0.17, "C14": -0.11, "C16": -0.09, "C18": -0.08, "C20": -0.09}, "work_function_eV": {"the_layer_alone": 2.91, "with_it": 3.6}, "wavenumbers_cm-1": "73i 48 57 66 88 102 110 137 161 175 194 227 310 317 337 569 577 582 604 610 666 700 746 778 782 797 805 807 811 821 832 841 849 875 916 965 983 986 1001 1012 1018 1036 1043 1049 1057 1086 1114 1115 1241 1243 1307 1350 1351 1361 1395 1405 1421 1462 1617 3075 3088 3105 3115 3120 3125 3133 3137 3139 3163", "to_the_nearest_spectators_Å": ["Mo1–N(l) 2.12", "H3–H(l) 2.02", "H23–N(l) 2.18"], "structure_Å": "Mo1 0.00 0.00 2.31; C2 -1.58 -1.13 3.61; H3 -2.48 -1.61 3.23; C4 -0.34 -1.79 3.84; H5 -0.13 -2.82 3.58; C6 0.55 -0.86 4.44; H7 1.58 -1.05 4.74; C8 -0.17 0.36 4.64; H9 0.23 1.26 5.11; C10 -1.48 0.20 4.12; H11 -2.27 0.95 4.14; C12 1.75 2.09 3.28; H13 1.84 1.99 2.20; C14 1.08 3.20 3.92; H15 0.40 3.90 3.44; C16 1.54 3.27 5.23; H17 1.23 3.99 5.98; C18 2.52 2.23 5.43; H19 3.04 2.03 6.36; C20 2.66 1.54 4.23; H21 3.32 0.68 4.05; H22 1.69 -0.08 1.33; H23 0.10 -1.51 1.43; Mo(s) -1.21 -1.40 -0.01; Mo(s) -2.01 1.10 0.06; Mo(s) 1.61 -1.70 0.05; Mo(s) 0.80 0.90 -0.15; N(l) -0.45 1.81 1.31; H(l) -2.05 -3.15 2.00; N(l) 1.25 -3.36 1.29"}}, "notes": ["MoH2Cp2* is bound differently on the clean face (Mo to 4 Mo; C to 2 Mo (×4); C to 1 Mo; H to 1 Mo (×2)), so the two faces' values are of unlike states.", "In RPBE the reactant lies above the free molecule at this structure, so barriers and rates from that state mean little there."], "doubts": ["Some of these results are doubtful; see the notes after them."], "notes_on_the_results": {"doubts": ["On PET-MAD 6 of 56 starts of MoH2Cp2* broke up, so it may split where it reaches the slab, as most of those starts put it in a ready hole in the layer. Its state is only the lowest that stayed whole.", "MoH2Cp2* on the clean face has a ring that lies on the slab, and holds its Mo by only one carbon, so it's well on the way to splitting.", "In rev-vdW-DF2 2 of 5 starts of MoH2Cp2* on the clean face didn't stay as they were. The lowest of those became MoH2(cyclo[CCHCHCHCH])(Cp)* + H*, 0.69 eV below the given state, which may be short-lived.", "On PET-MAD 19 of 64 starts of MoH2Cp2* on the clean face broke up, so it may split as it lands. Its state is only the lowest that stayed whole."]}, "run_times": ["a search for a fragment's layers with the learned potential PET-MAD (158 atoms): 1,638 s on 16 vCPUs (AMD EPYC).", "anneals by molecular dynamics, and relaxations with a learned potential, and not DFT (140 atoms): 67 s on one shared H100.", "relaxations with a learned potential, and not DFT (140 atoms): 1 s on one shared H100.", "rev-vdW-DF2 relaxation of a slab in our DFT code, 4 runs (140 atoms): 139 to 415 s each on 16 vCPUs (AMD EPYC, Intel Xeon).", "rev-vdW-DF2 single point on a slab in our DFT code, with a search for lower electronic states, 3 runs (140 atoms): 60 to 3,126 s each on 16 vCPUs (AMD EPYC, Intel Xeon).", "a search for a fragment's poses with the learned potential PET-MAD (123 atoms): 732 s on 16 vCPUs (AMD EPYC).", "a search for a step's saddles with the learned potential PET-MAD, 3 runs (123 to 163 atoms): 3,020 to 8,756 s each on 16 vCPUs (AMD EPYC, Intel Xeon).", "a search for a fragment's poses among spectators with the learned potential PET-MAD (163 atoms): 1,494 s on 16 vCPUs (Intel Xeon).", "rev-vdW-DF2 search for a saddle and its ends in our DFT code, with the learned potential PET-MAD choosing the steps, 2 runs (163 atoms): 999 to 2,256 s each on 16 vCPUs (Intel Xeon).", "r²SCAN+rVV10 single point on a slab in our DFT code, with a search for lower electronic states, 2 runs (140 to 163 atoms): 978 to 1,242 s each on 16 vCPUs (Intel Xeon).", "optB88-vdW single point on a slab in our DFT code, with a search for lower electronic states, 2 runs (140 to 163 atoms): 144 to 267 s each on 16 vCPUs (AMD EPYC, Intel Xeon).", "RPBE single point on a slab in our DFT code, with a search for lower electronic states, 2 runs (140 to 163 atoms): 82 to 285 s each on 16 vCPUs (AMD EPYC, Intel Xeon).", "a run of our DFT code that needed more memory (163 atoms): 615 s on 16 vCPUs (Intel Xeon).", "rev-vdW-DF2 single point on a slab in our DFT code, with a search for lower electronic states (163 atoms): 444 s on 32 vCPUs (AMD EPYC).", "rev-vdW-DF2 force constants of an adsorbate by finite differences in our DFT code, 4 runs (163 atoms): 1,630 to 3,893 s each on 16 vCPUs (AMD EPYC, Intel Xeon)."]}